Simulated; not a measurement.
{"formula": "C32H28Br2CuN4", "space_group": "P-1", "property": "electric field gradients and quadrupole couplings", "method": {"name": "r²SCAN+rVV10", "program": "dft", "known_error": "In our tests on 74 crystals, none a known magnet or with a U, 83 quadrupole couplings lay typically 10% from the measured ones, but small ones can be far off, and in four salts with nearly degenerate d orbitals Fe's Mössbauer splittings were mostly 1.6 to 3 times too large."}, "notes": ["The gradients are for atoms at rest. Vzz is the tensor's principal value of largest size. A coupling is the size of eQVzz/h, for the isotope's tabulated quadrupole moment Q (Stone, IAEA, INDC(NDS)-0833, 2021). A site's number counts its element's sites in the structure's order.", "The gradients are those of the magnetic state, whose order, uneven filling of the orbitals or slight distortion can give a site a gradient or an asymmetry that the structure's symmetry forbids. Where it makes a site's atoms differ, the largest is given. An NQR line leaves out the hyperfine field of that order, which would split it.", "Our tests had no ²H, and no ¹⁴N in a molecule. Where water or a CH₃, NH₃ or NH₄ group turns, a measured coupling is an average, and can be far smaller.", "The remaining notes are on the crystal's structure and ground state.", "r²SCAN binds monovalent Cu in halides too weakly against divalent Cu and the metal, by 0.3 to 0.5 eV for each Cu atom in our tests against measurement. So it makes the real CuCl, CuBr and CuI unstable, and halides with less Cu too stable.", "Without a U, the gap in r²SCAN+rVV10 of a compound with moments on an open d shell can be several times too narrow.", "r²SCAN+rVV10 can choose the wrong magnetic order, or give one to a crystal that really has none."], "caution": "Some of these results are doubtful; see the notes after them.", "values": {"sites": {"N1": {"Vzz_1e21_V_per_m2": 3.57, "asymmetry": 0.95, "isotope": "14N", "quadrupole_coupling_size_MHz": 1.76, "highest_NQR_line_MHz": 1.74}, "N2": {"Vzz_1e21_V_per_m2": -4.76, "asymmetry": 0.1, "isotope": "14N", "quadrupole_coupling_size_MHz": 2.35, "highest_NQR_line_MHz": 1.82}, "H1": {"Vzz_1e21_V_per_m2": 2.92, "asymmetry": 0.06, "isotope": "2H", "quadrupole_coupling_size_MHz": 0.202, "highest_NQR_line_MHz": 0.154}, "H2": {"Vzz_1e21_V_per_m2": 2.88, "asymmetry": 0.07, "isotope": "2H", "quadrupole_coupling_size_MHz": 0.199, "highest_NQR_line_MHz": 0.152}, "H3": {"Vzz_1e21_V_per_m2": 2.88, "asymmetry": 0.06, "isotope": "2H", "quadrupole_coupling_size_MHz": 0.199, "highest_NQR_line_MHz": 0.152}, "H4": {"Vzz_1e21_V_per_m2": 2.81, "asymmetry": 0.07, "isotope": "2H", "quadrupole_coupling_size_MHz": 0.194, "highest_NQR_line_MHz": 0.149}, "H5": {"Vzz_1e21_V_per_m2": 2.94, "asymmetry": 0.05, "isotope": "2H", "quadrupole_coupling_size_MHz": 0.203, "highest_NQR_line_MHz": 0.155}, "H6": {"Vzz_1e21_V_per_m2": 2.89, "asymmetry": 0.08, "isotope": "2H", "quadrupole_coupling_size_MHz": 0.2, "highest_NQR_line_MHz": 0.154}, "H7": {"Vzz_1e21_V_per_m2": 2.81, "asymmetry": 0.06, "isotope": "2H", "quadrupole_coupling_size_MHz": 0.194, "highest_NQR_line_MHz": 0.148}, "H8": {"Vzz_1e21_V_per_m2": 2.84, "asymmetry": 0.06, "isotope": "2H", "quadrupole_coupling_size_MHz": 0.196, "highest_NQR_line_MHz": 0.15}, "H9": {"Vzz_1e21_V_per_m2": 2.67, "asymmetry": 0.08, "isotope": "2H", "quadrupole_coupling_size_MHz": 0.184, "highest_NQR_line_MHz": 0.142}, "H10": {"Vzz_1e21_V_per_m2": 2.74, "asymmetry": 0.06, "isotope": "2H", "quadrupole_coupling_size_MHz": 0.189, "highest_NQR_line_MHz": 0.145}, "H11": {"Vzz_1e21_V_per_m2": 2.87, "asymmetry": 0.05, "isotope": "2H", "quadrupole_coupling_size_MHz": 0.198, "highest_NQR_line_MHz": 0.151}, "H12": {"Vzz_1e21_V_per_m2": 2.83, "asymmetry": 0.11, "isotope": "2H", "quadrupole_coupling_size_MHz": 0.195, "highest_NQR_line_MHz": 0.152}, "H13": {"Vzz_1e21_V_per_m2": 2.91, "asymmetry": 0.06, "isotope": "2H", "quadrupole_coupling_size_MHz": 0.201, "highest_NQR_line_MHz": 0.154}, "H14": {"Vzz_1e21_V_per_m2": 2.72, "asymmetry": 0.05, "isotope": "2H", "quadrupole_coupling_size_MHz": 0.188, "highest_NQR_line_MHz": 0.143}, "Cu": {"Vzz_1e21_V_per_m2": 3.28, "asymmetry": 0.53, "Vzz_axis": "at 89° to its shortest bond (to N)", "isotope": "63Cu", "quadrupole_coupling_size_MHz": 17.4, "highest_NQR_line_MHz": 9.13}, "C1": {"Vzz_1e21_V_per_m2": 2.45, "asymmetry": 0.55}, "C2": {"Vzz_1e21_V_per_m2": 2.82, "asymmetry": 0.28}, "C3": {"Vzz_1e21_V_per_m2": 2.72, "asymmetry": 0.17}, "C4": {"Vzz_1e21_V_per_m2": -1.61, "asymmetry": 0.48}, "C5": {"Vzz_1e21_V_per_m2": 2.62, "asymmetry": 0.27}, "C6": {"Vzz_1e21_V_per_m2": 2.95, "asymmetry": 0.16}, "C7": {"Vzz_1e21_V_per_m2": 3.02, "asymmetry": 0.08}, "C8": {"Vzz_1e21_V_per_m2": 2.91, "asymmetry": 0.18}, "C9": {"Vzz_1e21_V_per_m2": 2.94, "asymmetry": 0.15}, "C10": {"Vzz_1e21_V_per_m2": 3.91, "asymmetry": 0.14}, "C11": {"Vzz_1e21_V_per_m2": 3.32, "asymmetry": 0.09}, "C12": {"Vzz_1e21_V_per_m2": -1.78, "asymmetry": 0.96}, "C13": {"Vzz_1e21_V_per_m2": -1.84, "asymmetry": 0.23}, "C14": {"Vzz_1e21_V_per_m2": 2.96, "asymmetry": 0.12}, "C15": {"Vzz_1e21_V_per_m2": 2.18, "asymmetry": 0.73}, "C16": {"Vzz_1e21_V_per_m2": 2.96, "asymmetry": 0.15}, "Br": {"Vzz_1e21_V_per_m2": 29.0, "asymmetry": 0.35, "isotope": "79Br", "quadrupole_coupling_size_MHz": 216, "highest_NQR_line_MHz": 110}}}, "structure": {"cell": {"a": 6.058, "b": 7.329, "c": 15.351, "alpha": 101.73, "beta": 96.97, "gamma": 94.05}, "sites": [["N", "2i", 0.1957, 0.1962, 0.0845], ["N", "2i", 0.4789, 0.4098, 0.1362], ["H", "2i", 0.0193, 0.9188, 0.5742], ["H", "2i", 0.1121, 0.6463, 0.2941], ["H", "2i", 0.1569, 0.3779, 0.527], ["H", "2i", 0.1874, 0.4914, 0.8142], ["H", "2i", 0.2027, 0.8366, 0.4484], ["H", "2i", 0.2495, 0.2268, 0.3451], ["H", "2i", 0.2412, 0.8745, 0.8894], ["H", "2i", 0.2501, 0.5731, 0.6799], ["H", "2i", 0.2676, 0.5003, 0.9293], ["H", "2i", 0.3569, 0.3217, 0.8467], ["H", "2i", 0.4001, 0.045, 0.6517], ["H", "2i", 0.4322, 0.2628, -0.0006], ["H", "2i", 0.4332, 0.1729, 0.4618], ["H", "2i", 0.5099, 0.0202, 0.8093], ["Cu", "1a", 0, 0, 0], ["C", "2i", 0.0231, 0.1867, 0.2225], ["C", "2i", 0.0692, 0.908, 0.6431], ["C", "2i", 0.0823, 0.1744, 0.312], ["C", "2i", 0.186, 0.2652, 0.1743], ["C", "2i", 0.1916, 0.8852, 0.8202], ["C", "2i", 0.2708, 0.6393, 0.3338], ["C", "2i", 0.2826, 0.9786, 0.6863], ["C", "2i", 0.3229, 0.7471, 0.4204], ["C", "2i", 0.3166, 0.371, 0.5662], ["C", "2i", 0.3217, 0.4675, 0.8633], ["C", "2i", 0.3438, 0.9658, 0.775], ["C", "2i", 0.3626, 0.4021, 0.2072], ["C", "2i", 0.3728, 0.2858, 0.0639], ["C", "2i", 0.3683, 0.4804, 0.6526], ["C", "2i", 0.4244, 0.5231, 0.2967], ["C", "2i", 0.4712, 0.2576, 0.5294], ["Br", "2i", 0.1557, 0.7624, 0.0759]], "relaxed_in": "r²SCAN+rVV10", "starting_structure": "a measured one from the Crystallography Open Database"}, "ground_state": {"method": "r²SCAN+rVV10", "program": "dft", "energy_above_hull_meV_per_atom": 183, "magnetic_order": "ferromagnetic", "kind_of_order_is_decided_in_this_method": false}, "notes_on_the_results": {"notes": ["By Löwdin's projections, Cu's d orbitals hold 9.43 electrons, and dxy + dx²−y² − (dxz + dyz)/2 − dz² is +0.12, with z along the axis of Vzz. These counts move charge from anions to cations, so they compare only between sites with like neighbours, and to about 0.03 electron. A positive imbalance makes Vzz more positive, but uneven p orbitals, which aren't counted, often outweigh it.", "Where the asymmetry is near 1, Vzz's sign and axis say little.", "The remaining notes are on the crystal's structure and ground state.", "The magnetic order is undecided, since the lowest states are too close to rank with confidence."]}, "run_times": {"this_property": ["r²SCAN+rVV10 single point with electric field gradients (67 atoms, 64 k-points, spin-polarised): 52 s on 16 vCPUs (AMD EPYC).", "r²SCAN+rVV10 single point (67 atoms, 64 k-points, spin-polarised): 99 s on 16 vCPUs (AMD EPYC).", "Together these used 40 vCPU-minutes."]}}